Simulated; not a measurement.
{"formula": "CuInTeS", "space_group": "Cc", "property": "effective masses", "method": {"name": "r²SCAN+rVV10 without spin–orbit coupling or phonons, as the bare bands' conductivity masses, averaged over each edge's carriers at 300 K", "program": "The DFT code and BoltzTraP2 26.3.1"}, "notes": ["A carrier's mass is the harmonic mean over directions.", "The distance to the next band is the least at one k-point, among the states within 0.1 eV of the edge.", "Spin–orbit coupling on its heavy atoms can change the masses markedly.", "The remaining notes are on the crystal's structure and ground state.", "The ground state's two gaps alone don't show whether spin–orbit coupling has inverted the bands.", "r²SCAN+rVV10 puts Cu's and Ag's filled d levels too high, so such a compound's gap is typically 0.6 to 1.1 eV too narrow, and can close."], "caution": "Some of these results are doubtful; see the notes after them.", "structure": {"cell": {"a": 8.259, "b": 8.259, "c": 7.166, "beta": 125.06}, "sites": [["Cu", "4a", 0, 0.0969, 0], ["In", "4a", 0.0433, 0.3608, 0.5006], ["Te", "4a", 0.379, 0.1436, 0.2489], ["S", "4a", 0.4136, 0.3881, 0.7515]], "relaxed_in": "r²SCAN+rVV10", "starting_structure": "a calculated one from the Open Quantum Materials Database"}, "values": {"electron_mass_mₑ": 0.093, "electron_masses_by_direction_mₑ": {"at 2° from the normal to the bc plane": 0.084, "along b": 0.092, "at 2° from c": 0.1}, "electron_density_of_states_mass_mₑ": 0.084, "effective_density_of_conduction_states_at_300_K_per_cm3": 6.1e+17, "conduction_bottom_at": "Γ", "distance_to_the_next_conduction_band_eV": 1.28, "hole_mass_mₑ": 0.86, "hole_masses_by_direction_mₑ": {"at 19° from the normal to the bc plane": 0.79, "along b": 0.8, "at 19° from c": 1.0}, "hole_density_of_states_mass_mₑ": 1.7, "effective_density_of_valence_states_at_300_K_per_cm3": 5.4e+19, "valence_top_at": "Γ", "distance_to_the_next_valence_band_eV": 0.0}, "ground_state": {"method": "r²SCAN+rVV10", "program": "dft", "energy_above_hull_meV_per_atom": 23, "magnetic_order": "none"}, "notes_on_the_results": {"notes": ["The gap of these bands, 0.47 eV, is well under HSE06's with spin–orbit coupling, 0.98, so a light band's mass is probably too light."], "on_the_method": {"known_error": "These bands' gap is far from HSE06's, which our tests don't cover, and a light band's mass can then be off by a factor of two or more."}}, "run_times": {"this_property": ["r²SCAN+rVV10 single point with band energies, 5 runs (8 atoms, 128 k-points): from 15 s (bands at 72 k-points) to 37 s (bands at 261 k-points) on 16 vCPUs, summing to 2.5 min.", "r²SCAN+rVV10 single point with band energies, 2 runs (8 atoms, 128 k-points): 27 s (bands at 29 k-points) and 46 s (bands at 1 k-point) on 4 vCPUs.", "BoltzTraP2, band interpolation and Boltzmann transport (8 atoms, 4 bands, 617 irreducible k-points): 29 s on 4 vCPUs (AMD EPYC).", "Together these used 47 vCPU-minutes."]}}